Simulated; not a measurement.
{"formula": "Mg2Cr3VS8", "space_group": "R-3m", "property": "dielectric response", "method": {"name": "r²SCAN finite displacements for the vibrations and the Born charges, by forces and Berry phases, and HSE06 perturbation theory for the electronic permittivity, at 0 K, in its magnetic order and averaged over that order's domains", "program": "dft", "known_error": "In our tests of this method on magnetic insulators in which HSE06 gave a value, most of them with a U, the electronic permittivity was typically 5% from the measured one (12 crystals, whose mean errors reached 10%), and the static one typically 7% (15, many measured at room temperature, whose mean errors reached 21%)."}, "notes": ["Perturbation theory here doesn't take r²SCAN with spin, so the electronic permittivity is HSE06's, on the same structure.", "The indices and the reflectance, at normal incidence, hold well below the gap and above the vibrations, and the polarisability is by Clausius and Mossotti's relation. A single permittivity is a mean over directions, and the single index and the reflectance follow from the mean electronic permittivity. The principal indices are listed lowest first, and the birefringence is their spread.", "Tensors have x along a and y in the plane of a and b, and a Born tensor is that of the atom at its site's listed position, with a row for each direction of the field. An element's sites are numbered in the structure's order.", "The listed frequencies are harmonic, at Γ and transverse, with each degenerate set given once. Stability away from Γ wasn't calculated.", "The remaining notes are on the crystal's structure and ground state.", "r²SCAN can choose the wrong magnetic order, or give one to a crystal that really has none."], "caution": "Some of these results are doubtful; see the notes after them.", "structure": {"cell": {"a": 7.219, "c": 17.659}, "sites": [["Mg", "6c", 0, 0, 0.3754], ["Cr", "9d", 0.5, 0, 0.5], ["V", "3a", 0, 0, 0], ["S", "6c", 0, 0, 0.2375], ["S", "18h", 0.1509, 0.8491, 0.0883]], "relaxed_in": "r²SCAN", "starting_structure": "a calculated one from the Materials Project"}, "values": {"static_permittivity": 10.4, "electronic_permittivity": 6.6, "ionic_permittivity": 3.75, "refractive_index": 2.57, "principal_refractive_indices": [2.566, 2.571, 2.571], "birefringence": 0.005, "reflectance_below_the_gap": 0.193, "electronic_polarisability_Å3_per_formula_unit": 41.3, "static_permittivity_tensor": [[10.3, 0, 0], [0, 10.3, 0], [0, 0, 10.4]], "electronic_permittivity_tensor": [[6.61, 0, 0], [0, 6.61, 0], [0, 0, 6.58]], "born_charges_e": [{"site": "Mg", "mean": 2.24, "tensor": [[2.2, 0, 0], [0, 2.2, 0], [0, 0, 2.31]]}, {"site": "Cr", "mean": 2.33, "tensor": [[1.49, 0, 0], [0, 3.72, -0.68], [0, -0.64, 1.78]]}, {"site": "V", "mean": 3.08, "tensor": [[2.15, 0, 0], [0, 2.15, 0], [0, 0, 4.95]]}, {"site": "S1", "mean": -1.73, "tensor": [[-1.82, 0, 0], [0, -1.82, 0], [0, 0, -1.55]]}, {"site": "S2", "mean": -1.85, "tensor": [[-1.68, -0.19, -0.15], [-0.19, -1.9, 0.09], [0.03, -0.02, -1.97]]}], "infrared_active_frequencies_cm-1": [128, 145, 150, 192, 279, 290, 291, 297, 298, 302, 306, 362, 377, 380], "permittivity_that_each_adds": [0.02, 0.39, 0.04, 0.02, 0.11, 0.0, 0.5, 0.71, 0.03, 0.45, 0.74, 0.02, 0.23, 0.5], "other_optical_frequencies_cm-1": [127, 186, 187, 223, 227, 242, 281, 287, 291, 374, 381, 381], "highest_polar_longitudinal_frequency_cm-1": 415}, "ground_state": {"method": "r²SCAN", "program": "dft", "energy_above_hull_meV_per_atom": 19, "magnetic_order": "ferromagnetic", "kind_of_order_is_decided_in_this_method": false}, "notes_on_the_results": {"notes": ["Of the 3.75 that the ions add to the mean permittivity, 0.74 comes from the vibration at 306 cm⁻¹ (kinetic energy 53% Cr and 30% Mg), 0.71 from that at 297 cm⁻¹ (46% Cr and 41% S) and 0.50 from that at 291 cm⁻¹ (42% V, 38% S and 18% Cr). The lowest vibration that adds 0.1 or more is at 145 cm⁻¹ (40% S, 31% Cr and 24% Mg), and adds 0.39. The polar vibrations' mean frequency, weighted by what each adds and taken over inverse squares, is 262 cm⁻¹.", "The lowest optical vibration's kinetic energy is 52% Cr and 48% S, and the highest one's 90% S.", "Where the gap without exact exchange is narrow or closed, as it is here, HSE06's electronic permittivity can be far off.", "Whether it has a gap depends on its magnetic state, since it is a metal in at least one other that was tried.", "The structure's symmetry forbids piezoelectricity.", "For comparison, the crystal was relaxed again and calculated wholly in PBEsol, with a U of 2.8 eV on Cr and 2.4 eV on V. Its volume there is 0.9% smaller. Its gap on the k-mesh is then 0.99 eV. That gives a mean electronic permittivity of 8.41 and a static one of 11.5, with the lowest vibration at 118 cm⁻¹. That relaxation, and any run in PBEsol with phonons or Berry phases, count in this record's times, but not in its values.", "The remaining notes are on the crystal's structure and ground state.", "The magnetic order is undecided, since an order that lay near or below parallel spins in rougher runs has no final run on this structure.", "A distortion to a lower symmetry strains the crystal by up to 0.6% and shifts atoms by up to 0.02 Å, which is averaged out in the structure that is given.", "Without a U, the gap in r²SCAN of a compound with moments on an open d shell can be several times too narrow."]}, "run_times": {"this_property": ["r²SCAN finite-difference Γ-point phonons with their ground state (14 atoms, 144 k-points, spin-polarised): 33 min on 16 vCPUs (Intel Xeon).", "r²SCAN single point with Berry-phase polarisation, 51 runs (14 atoms, 150 k-points, spin-polarised): 31 to 97 s each on 16 vCPUs (Intel Xeon), summing to 48 min.", "HSE06 single point (14 atoms, 3×3×3 k-mesh, spin-polarised): 1.8 min on 16 vCPUs (Intel Xeon).", "HSE06 DFPT permittivity and Born charges with their ground state (14 atoms, 3×3×3 k-mesh, further k-points of its own for the field's response, spin-polarised): 16 min on 32 vCPUs (Intel Xeon).", "PBEsol+U single point, 2 runs (28 atoms, 24 k-points, spin-polarised): 41 to 52 s each on 4 vCPUs (AMD EPYC).", "PBEsol+U single point, 2 runs (spin-polarised): 10 s (14 atoms, 144 k-points) and 38 s (28 atoms, 120 k-points) on 16 vCPUs.", "PBEsol+U search for the lowest filling of the orbitals (28 atoms, 4 k-points, spin-polarised, light settings): 3.3 min on 4 vCPUs (AMD EPYC).", "PBEsol+U relaxation, 2 runs (28 atoms, spin-polarised): 24 s (81 k-points, 2 steps) and 35 s (32 k-points, 6 steps) on 16 vCPUs (AMD EPYC).", "PBEsol+U single point with band energies, 2 runs (14 atoms, 144 k-points, spin-polarised): 14 s (bands at 5 k-points) and 25 s (bands at 141 k-points) on 16 vCPUs (AMD EPYC).", "PBEsol+U DFPT Γ-point phonons, permittivity and Born charges with their ground state (14 atoms, 96 k-points, 576-point k-mesh for the field's response in a reduced basis, spin-polarised): 8.2 min on 32 vCPUs (Intel Xeon).", "Together these used 36 vCPU-hours."]}}